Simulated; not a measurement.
{"step": "CHCO* → CH* + CO*", "face": "Mo(110)", "about": "Part of a network of reactions for the thermal atomic layer deposition of Mo on itself. The slab was cut from the crystal at rev-vdW-DF2's lattice (a = 3.149 Å), and is 6.7 Å thick, with its lowest 50% of atoms held. In rev-vdW-DF2's tests of this slab with Cl, CO and an adatom, a finer k-mesh than the energies' moved an energy of adsorption by up to 0.03 eV (1.5%), a wider cell (where the site was the same) by 0.02 eV (0.8%), and more held layers by 0.02 eV (0.9%), where the percentages are of those energies' mean size. ", "method": "Plane-wave PAW DFT in our DFT code. rev-vdW-DF2 made the structures and vibrations, from starts that learned potentials proposed, and r²SCAN+rVV10, optB88-vdW and RPBE are single points on those structures. optB88-vdW is close kin to rev-vdW-DF2, so their agreement shows little, and RPBE has no dispersion, so it binds large fragments too weakly. A star marks what is adsorbed. Each fragment is alone in its cell on a clean face, where a film that grows is crowded and rough. Energies are electronic, with no zero-point energy unless they say so. The slab is Mo64, with its lowest 32 atoms held, in a cell of 1.12 nm² by 22.5 Å, with a dipole correction. Its k-mesh is 2×2 shifted for structures and 3×3 for energies, which are extrapolated from a Gaussian smearing of 0.2 eV. Each energy had a search for lower electronic states. rev-vdW-DF2's also tested for a magnet, and the other methods have spin only where it found one. Wavenumbers are with the slab held still, so by the reduced mass the stretch of a bond to one of its atoms is too low, by up to about half where that atom is much the lighter. Reactants and products are each at their lowest found, and apart, from runs that aren't among those timed here. Atoms count as bonded within 1.22 times the sum of their covalent radii plus 0.1 Å, and hollows of different stacking aren't told apart.", "search": "The learned potential PET-MAD began 18 scans and 40 guesses with the bonds half made, and refined the lowest, which it also tried at 24 other places. Another learned potential climbed from 32 copies of the lowest tops. DFT tried 3 of the lowest paths, and a lower one may exist. Moves between sites and conformers are taken to be faster than the step. One calculator jumped between all these structures, which is the likely cause of any warning on its trajectory's energy.", "known_errors": ["Against 15 barriers of small molecules on Ru, Rh, Ir and NiAl, derived from measurements (three are those of functionals that match molecular beams, one of them RPBE), the mean absolute error was 0.41 eV (46% of the mean size) in rev-vdW-DF2, 0.50 (55%) in r²SCAN+rVV10, 0.35 (39%) in optB88-vdW and 0.16 (18%) in RPBE. On average rev-vdW-DF2 put the 7 from the gas 0.56 eV (77%) too low, the 5 splittings on the surface 0.29 eV (31%) too low and the 3 recombinations 0.28 eV (22%) too high. In rev-vdW-DF2, 29 differences between them of over 0.2 eV (0.87 on average) were 58% off, and 86% had the right sign. So rev-vdW-DF2 missed our pass mark (0.2 eV and 25%, with differences under 50% off and 85% right in sign). RPBE met it. Trends between faces are barely tested. No measured case had a halogen, a precursor or a large ligand, or was on Mo or a silicide.", "A random 162 steps were searched again on PET-MAD alone, about three times as hard and from another seed. In rev-vdW-DF2 its top was over 0.1 eV lower (about 14% of a typical barrier) in 24, and that much higher in 11. Only 10 of the lower ones were converged saddles that lead to the products, and those were at most 0.5 eV lower.", "As a test of the program alone, VASP made r²SCAN+rVV10 single points on the same structures for 1099 steps of smaller fragments without spin. Its barriers differed from our DFT code's by a mean 0.004 eV (0.6% of their mean size), and by at most 0.03."], "outcome": "The top is a saddle that was converged on DFT's forces, with a negative curvature along its mode. DFT relaxations from its two sides gave the structures before and after it. Those could stop at 0.05 eV/Å, so either may be a shelf and no true minimum.", "top_above_the_reactants_eV": {"rev-vdW-DF2": 0.77, "r²SCAN+rVV10": 0.77, "optB88-vdW": 0.75, "RPBE": 0.75, "range": "0.02 eV, 3% of their mean size (0.02 eV without RPBE)"}, "reaction_energy_eV": {"rev-vdW-DF2": -0.22, "r²SCAN+rVV10": -0.32, "optB88-vdW": -0.26, "RPBE": -0.28, "range": "0.10 eV, 37% of their mean size (0.10 eV without RPBE)", "signs": "agree"}, "rates": {"about": "By transition-state theory, at kT/h over the highest in free energy of the top and the two sides, with no tunnelling, diffusion or count of equivalent paths. Where two fragments meet, a constant is per site, and is to be multiplied by both coverages. The adsorbate's atoms vibrate harmonically on a rigid slab, with imaginary modes and those under 50 cm⁻¹ raised to that, which understates the entropy of what is loosely bound.", "°C": [200, 300, 400], "forward": {"rev-vdW-DF2_zero_point_change_to_the_top_eV": -0.07, "rev-vdW-DF2_prefactor_over_the_top_at_300_°C_per_s": "1.3e+13", "log10_rate_constant_per_s": {"rev-vdW-DF2": [5.6, 6.9, 7.9], "r²SCAN+rVV10": [5.6, 7.0, 7.9], "optB88-vdW": [5.8, 7.1, 8.1], "RPBE": [5.8, 7.1, 8.1], "range": [0.2, 0.2, 0.2], "range_without_RPBE": [0.2, 0.2, 0.2]}}, "backward": {"rev-vdW-DF2_zero_point_change_to_the_top_eV": 0.0, "rev-vdW-DF2_prefactor_over_the_top_at_300_°C_per_s": "2.0e+12", "log10_rate_constant_per_s": {"rev-vdW-DF2": [1.8, 3.6, 4.9], "r²SCAN+rVV10": [0.7, 2.7, 4.2], "optB88-vdW": [1.5, 3.4, 4.7], "RPBE": [1.3, 3.2, 4.6], "range": [1.1, 0.9, 0.7], "range_without_RPBE": [1.1, 0.9, 0.7]}}}, "in_rev-vdW-DF2": {"apart": {"CHCO*": "C to 3 Mo (×2); O to 1 Mo", "CH*": "C to 4 Mo", "CO*": "C to 2 Mo; O to 1 Mo"}, "along_the_path": {"before": {"eV_against_the_top_on_the_structures_mesh": -0.55, "parting_C1–C3_Å": 1.42, "bonded": "C to 3 Mo (×2); O to 1 Mo"}, "top": {"eV_against_the_top_on_the_structures_mesh": 0.0, "parting_C1–C3_Å": 1.89, "bonded": "C to 3 Mo (×2); O to 1 Mo"}, "after": {"eV_against_the_top_on_the_structures_mesh": -0.92, "parting_C1–C3_Å": 3.22, "bonded": "C to 4 Mo; C to 3 Mo; O to 2 Mo"}}, "at_the_top": {"bonds_to_the_slab_Å": {"C1–Mo(s)": [2.11, 2.17, 2.28], "C3–Mo(s)": [2.0, 2.25, 2.51], "O4–Mo(s)": [2.31]}, "own_bonds_Å": {"C1–H2": 1.1, "C1–C3": 1.89, "C3–O4": 1.25}, "bader_charge_e": -1.55, "bader_charges_e": {"C1": -0.82, "H2": 0.09, "C3": 0.28, "O4": -1.1}, "work_function_eV": {"clean": 4.84, "with_it": 4.92}, "d_band_centre_of_the_bonded_atoms_when_clean_eV": -0.21, "largest_move_of_a_slab_atom_Å": 0.14, "wavenumbers_cm-1": "401i 132 177 299 355 392 470 541 639 863 1423 3000", "structure_Å": "C1 0.00 0.00 1.41; H2 -0.07 0.22 2.49; C3 0.45 -1.83 1.50; O4 -0.07 -2.66 2.29; Mo(s) -1.32 -0.87 0.02; Mo(s) 0.61 1.60 0.08; Mo(s) 1.57 -0.97 0.08; Mo(s) -0.32 -3.44 0.13"}}, "run_times": ["a search for a fragment's poses with the learned potential PET-MAD (68 atoms): 122 s on 16 vCPUs (AMD EPYC).", "a search for a step's saddles with the learned potential PET-MAD (68 atoms): 276 s on 16 vCPUs (AMD EPYC).", "rev-vdW-DF2 search for a saddle and its ends in our DFT code, with the learned potential PET-MAD choosing the steps, 2 runs (68 atoms): 304 to 494 s each on 16 vCPUs (AMD EPYC).", "rev-vdW-DF2 relaxation of a slab in our DFT code (64 atoms): 29 s on 16 vCPUs (AMD EPYC).", "rev-vdW-DF2 single point on a slab in our DFT code, with a search for lower electronic states, 3 runs (64 to 68 atoms): 19 to 318 s each on 16 vCPUs (AMD EPYC).", "r²SCAN+rVV10 single point on a slab in our DFT code, with a search for lower electronic states, 2 runs (64 to 68 atoms): 101 to 123 s each on 16 vCPUs (AMD EPYC).", "optB88-vdW single point on a slab in our DFT code, with a search for lower electronic states, 2 runs (64 to 68 atoms): 37 to 50 s each on 16 vCPUs (AMD EPYC).", "RPBE single point on a slab in our DFT code, with a search for lower electronic states, 2 runs (64 to 68 atoms): 32 to 40 s each on 16 vCPUs (AMD EPYC).", "searches for saddles and their ends with a learned potential, and not DFT (68 atoms): 20 s on one shared H100.", "rev-vdW-DF2 force constants of an adsorbate by finite differences in our DFT code (68 atoms): 305 s on 16 vCPUs (AMD EPYC)."]}